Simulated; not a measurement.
{"formula": "Hf2ON2", "space_group": "P1", "property": "point defect", "of": {"defect": "C on O's site", "site": ["O", "1a", 0.2181, 0.737, 0.2147]}, "method": {"name": "HSE06 supercell at one k-point, with the atoms held where r²SCAN left them after a search in PBEsol, and corrected for its size", "program": "VASP 6.6.1, with our DFT code for the band gap and the permittivities, and pydefect 0.10.1 for the correction"}, "notes": ["The remaining notes are on the crystal's structure and ground state.", "The gap in r²SCAN is typically 20 to 30% too narrow, by our tests."], "caution": "Some of these results are doubtful; see the notes after them.", "structure": {"cell": {"a": 8.689, "b": 8.705, "c": 8.704, "alpha": 109.6, "beta": 109.45, "gamma": 109.24}, "sites": [["Hf", "1a", 0, 0, 0], ["Hf", "1a", 0.0036, 0.509, 0.5024], ["Hf", "1a", 0.0485, 0.2622, 0.7332], ["Hf", "1a", 0.2193, 0.4714, 0.1884], ["Hf", "1a", 0.2426, 0.21, 0.4716], ["Hf", "1a", 0.2614, 0.7278, 0.9696], ["Hf", "1a", 0.2842, 0.9717, 0.7633], ["Hf", "1a", 0.4716, 0.1842, 0.2251], ["Hf", "1a", 0.4976, 0.427, 0.9391], ["Hf", "1a", 0.5028, 0.9376, 0.4332], ["Hf", "1a", 0.5329, 0.755, 0.7152], ["Hf", "1a", 0.7135, 0.4679, 0.6879], ["Hf", "1a", 0.7543, 0.712, 0.4826], ["Hf", "1a", 0.7638, 0.2411, 0.983], ["Hf", "1a", 0.7929, 0.9817, 0.2628], ["Hf", "1a", 0.966, 0.6921, 0.2267], ["O", "1a", 0.2181, 0.737, 0.2147], ["O", "1a", 0.2675, 0.2728, 0.2509], ["O", "1a", 0.4764, 0.4942, 0.7071], ["O", "1a", 0.5198, 0.995, 0.7045], ["O", "1a", 0.7063, 0.6915, 0.2039], ["O", "1a", 0.7351, 0.9845, 0.0087], ["O", "1a", 0.7841, 0.9939, 0.5165], ["O", "1a", 0.9798, 0.4867, 0.7519], ["N", "1a", 0.0088, 0.2545, 0.4631], ["N", "1a", 0.023, 0.7732, 0.5079], ["N", "1a", 0.0232, 0.9498, 0.2317], ["N", "1a", 0.2067, 0.9504, 0.9643], ["N", "1a", 0.2442, 0.1803, 0.7019], ["N", "1a", 0.2885, 0.71, 0.7361], ["N", "1a", 0.2988, 0.4987, 0.9874], ["N", "1a", 0.4777, 0.6789, 0.4401], ["N", "1a", 0.4879, 0.1847, 0.4888], ["N", "1a", 0.5248, 0.9567, 0.2013], ["N", "1a", 0.5279, 0.2348, 0.0209], ["N", "1a", 0.7202, 0.4496, 0.4306], ["N", "1a", 0.7634, 0.4649, 0.9413], ["N", "1a", 0.7921, 0.7531, 0.7483], ["N", "1a", 0.9758, 0.2032, 0.9232], ["N", "1a", 0.9959, 0.4529, 0.2464]], "relaxed_in": "r²SCAN", "starting_structure": "a calculated one from the Materials Project"}, "values": {"host_band_gap_eV": 3.17, "stable_charges": [4, -2], "further_charges_may_be_stable": true, "transition_levels": [{"charges": "+4/-2", "above_valence_band_eV": 1.59, "below_conduction_band_eV": 1.57}]}, "ground_state": {"method": "r²SCAN", "program": "our DFT code", "energy_above_hull_meV_per_atom": 0, "magnetic_order": "none"}, "notes_on_the_results": {"notes": ["Charges from +4 to −2 were calculated, in a supercell of 80 atoms whose images lie 10.0 Å apart. There, at one mean-value k-point, away from Γ, VASP relaxed 25 defect structures with PBEsol, and then, with r²SCAN, the best at each charge that the defect held. A relaxation stops, often at its first step in the second functional, once it is predicted to gain under 4 meV more in the first or 8 meV in the second, and that gain is counted. One that runs out of steps may have up to 50 meV left. The size correction (after Kumagai and Oba) uses a static permittivity of 23 to 25 by axis. Of three sites it is on the one that is lowest at a charge of −2, by 0.09 and 0.10 eV in PBEsol. Its other charges were started only there, and on another site its levels may differ. Of the eight sites that O has, only three were calculated.", "VASP then ran HSE06 on eight of the defect's structures and on the perfect cell, with the atoms held. Those are the states that were stable in r²SCAN or might become so, and the hybrid hasn't tested any other charge. The valence-band top is the perfect cell's highest level, moved by r²SCAN's step from its k-point to the true top, and the gap of 3.2 eV is HSE06's by our DFT code. These values leave out spin–orbit coupling, which hardly changes the ground state's gap.", "As the Fermi level rises through the gap, the defect's charge goes from +4 to −2. (+4/−2) lies 1.59 eV above the valence-band top and 1.57 eV below the conduction-band bottom. It takes more than one electron at once (negative U), and there the charge +3 lies 0.38 eV higher, +2 lies 0.51 eV higher, +1 lies 0.35 eV higher, 0 lies 0.42 eV higher and −1 lies 0.14 eV higher.", "Counting from the valence-band top, the study from r²SCAN's energies, in the same gap, has (+4/−2) at 1.49 eV.", "At a charge of −2, it has 4 Hf at 2.10 to 2.18 Å, where O had 4 Hf at 2.14 to 2.27 Å. At a charge of +4, it has 2 N at 1.33 to 1.39 Å and 1 Hf at 2.31 Å, where O had 4 Hf at 2.14 to 2.27 Å (of which 3 Hf are now 2.58 to 4.06 Å away), and lies 1.7 Å off the site, and one N atom has moved 0.8 Å towards the defect's site.", "No charge more positive than +4 was calculated, though it may reach one, so a level may be missing. Only the nearest neighbours are listed, so longer bonds may be left out.", "HSE06 often makes so wide a gap too narrow, by a few tenths of an eV or, in the widest, by over 2 eV, so levels may lie further from one edge or both than is given, and one just inside the true gap may be missed.", "Another form of this crystal is 2 meV per atom lower, so this one may be unstable to a distortion that this supercell can't hold."], "on_the_method": {"known_error": "Only two deep acceptors' levels were checked, which were 0.06 and 0.13 eV deeper than measured."}}, "run_times": {"this_property": ["Our DFT code, r²SCAN single point (40 atoms, 3×3×3 k-mesh): 23 s on 16 vCPUs (AMD EPYC).", "Our DFT code, HSE06 single point with band energies (40 atoms, 3×3×3 k-mesh, bands at 1 k-point): 13 min on 32 vCPUs (Intel Xeon).", "Our DFT code, r²SCAN single point with band energies (40 atoms, 48 k-points, bands at 4 k-points): 51 s on 16 vCPUs (AMD EPYC).", "Our DFT code, r²SCAN DFPT Γ-point phonons, permittivity and Born charges with their ground state (40 atoms, 3×3×3 k-mesh, further k-points of its own for the field's response): 11 min on 16 vCPUs (AMD EPYC).", "pydefect, finite-size charge corrections, 41 runs: 2 to 5 s each on 4 vCPUs, summing to 98 s.", "Its runs, timed or not, include those on the perfect crystal, and the semilocal search for the defect's structures."]}}